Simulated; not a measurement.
{"formula": "BiMg2O2(PO4)", "space_group": "Pnma", "property": "spin–orbit splittings at the band edges", "method": {"name": "r²SCAN with spin–orbit coupling", "program": "dft", "known_error": "In our tests on 11 semiconductors with no atom heavier than tellurium, r²SCAN's split-off energies were typically 5% under the measured ones (in Carrier and Wei, arXiv:cond-mat/0403409), while its gaps are usually too narrow, and its spin splittings have had only one test against measurement (Sakano et al., arXiv:1205.3005)."}, "notes": ["The bands, and so the gap, were made self-consistent with spin–orbit coupling, with no atom moved.", "The crystal has an inversion, which with time reversal keeps every level twofold, so no band's spins are split.", "Coordinates of k are in the reciprocal axes of the conventional cell.", "The remaining notes are on the crystal's structure and ground state.", "With spin–orbit coupling a gap in r²SCAN is usually too narrow, so it needn't be nearer the real one than the gap without."], "caution": "The crystal's structure or ground state is in some doubt; see the notes after the results.", "structure": {"cell": {"a": 11.901, "b": 5.286, "c": 7.808}, "sites": [["Bi", "4c", 0.0971, 0.25, 0.0088], ["Mg", "4c", 0.4011, 0.25, 0.1906], ["Mg", "4c", 0.4058, 0.25, 0.7984], ["P", "4c", 0.1983, 0.25, 0.4823], ["O", "4c", 0.2551, 0.25, 0.3068], ["O", "4c", 0.284, 0.25, 0.6274], ["O", "8d", 0.0045, 0.5019, 0.8281], ["O", "8d", 0.1245, 0.0077, 0.4946]], "relaxed_in": "r²SCAN", "starting_structure": "a calculated one from the Materials Project"}, "values": {"r²SCAN_gap_without_the_coupling_eV": 4.32, "r²SCAN_gap_with_the_coupling_eV": 3.87, "valence_top_at": "near k = (0, 0.15, 0.5)", "conduction_bottom_at": "near k = (0, 0, 0.46)", "valence_spin_splitting_meV": 0, "valence_spin_splitting_coefficient_α_eV_Å": 0, "conduction_spin_splitting_meV": 0, "conduction_spin_splitting_coefficient_α_eV_Å": 0}, "ground_state": {"method": "r²SCAN", "program": "dft", "energy_above_hull_meV_per_atom": 0, "magnetic_order": "none"}, "notes_on_the_results": {"notes": ["Without the coupling, neither edge is a threefold level that lies clear of the other bands, so no split-off energy is given.", "The remaining notes are on the crystal's structure and ground state.", "The ground state's band edges weren't searched for again with spin–orbit coupling, so its gap with that may be too wide.", "Without spin–orbit coupling, a wide gap in r²SCAN of an oxide of Bi is typically within about 10% of the measured edge of absorption."]}, "run_times": {"this_property": ["r²SCAN+SOC single point with band energies (40 atoms, 24 k-points, with a search for the band edges over many further k-points): 36 s on 16 vCPUs (AMD EPYC)."]}}